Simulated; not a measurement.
{"formula": "Na2IrO3", "space_group": "C2/m", "property": "the optical frequencies, with the atoms that move in each", "method": {"name": "lattice dynamics at Γ, starting from the crystal as relaxed in HSE06+D3", "program": "our DFT code", "run_in": "HSE06+D3", "as_run": ["Our DFT code calculated the vibrations at Γ by perturbation theory in HSE06+D3, for the relaxed crystal, in its magnetic order and averaged over that order's domains. The force constants come from a coarser k-mesh than usual, on which soft polar vibrations come out too soft."], "in_general": "The harmonic frequencies at the zone centre of the primitive cell are calculated in the ground state's own method and magnetic order, for a metal or an insulator. They leave out the longitudinal shift, anharmonicity and the rest of the zone, so they can't show that a crystal is stable. Against 15 or more crystals' measurements, r²SCAN's and HSE06's highest frequency was typically 2 or 3% off, more if soft. Our DFT code gives the force constants, or VASP the forces on displaced atoms, from which our own scripts take them. The scripts impose the crystal's symmetry and the acoustic sum rule, and find the modes."}, "structure": {"cell": {"a": 5.391, "b": 9.282, "c": 5.469, "beta": 109.41}, "sites": [["Na", "2a", 0, 0, 0], ["Na", "2d", 0, 0.5, 0.5], ["Na", "4g", 0, 0.3422, 0], ["Ir", "4h", 0, 0.1677, 0.5], ["O", "4i", 0.2072, 0, 0.7087], ["O", "8j", 0.2483, 0.1834, 0.2918]], "relaxed_in": "HSE06+D3", "starting_structure": "a calculated one from the Materials Project"}, "values": {"lowest_optical_vibration_at_Γ_in_cm⁻¹": 144, "highest_vibration_at_Γ_without_the_longitudinal_shift_in_cm⁻¹": 605}, "notes_on_the_results": {"notes": ["Our DFT code calculated the vibrations at Γ by perturbation theory in HSE06+D3, for the relaxed crystal, in its magnetic order and averaged over that order's domains. The force constants come from a coarser k-mesh than usual, on which soft polar vibrations come out too soft.", "Optical vibrations at Γ in cm⁻¹, each with the element that has the largest share of its kinetic energy: 144 (88% Na), 170 (78% Na), 171 (82% Ir), 172 (87% Na), 193 (86% Na), 214 (89% Na), 224 (83% Ir), 229 (86% Na), 233 (56% Ir), 239 (70% Na), 257 (49% Na), 266 (84% Na), 288 (97% Na), 289 (85% Na), 309 (92% Na), 392 (89% O), 402 (98% O), 405 (74% O), 432 (97% O), 443 (77% O), 456 (71% O), 478 (88% O), 479 (93% O), 490 (90% O), 508 (96% O), 508 (95% O), 530 (82% O), 550 (96% O), 556 (95% O), 557 (99% O), 558 (99% O), 604 (100% O), 605 (100% O).", "Each element's frequency in cm⁻¹, if one of its atoms moved in every primitive cell, all in step, with the other atoms held, as a root mean square over sites and directions: Na 254, Ir 230 and O 486. The root mean square of all the frequencies at Γ, with the three acoustic ones as zero, is 385 cm⁻¹."]}, "run_times": {"this_calculation": ["Our DFT code, HSE06+D3 DFPT Γ-point phonons with their ground state (24 atoms, 18 k-points, spin-polarised): 1.9 h on 32 vCPUs (Intel Xeon)."]}}